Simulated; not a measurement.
{"step": "ScCp2Cl* → ScCpCl* + (Cp)*", "covered_by": "CH3CH(CH2)CH3*, 7 in the cell, or 3.4 a nm²", "abbreviations": {"CH3CH(CH2)CH3": "isobutyl, C4H9", "Cp": "cyclopentadienyl, C5H5"}, "face": "Al₃Sc(111)", "about": "Part of a network of reactions for the thermal atomic layer deposition of Al3Sc on itself. The slab was cut from the crystal at rev-vdW-DF2's lattice (a = 4.094 Å), and is 7.3 Å thick, with its lowest 50% of atoms held and Al and Sc outermost. In rev-vdW-DF2 it had the lowest surface energy of 9 endings of 5 low-index faces that aren't polar, each in its smallest cell, at chemical potentials midway between those of the film's equilibria with its two neighbouring solids. In rev-vdW-DF2's tests of this slab with Cl, CO and an adatom, a finer k-mesh than the energies' moved an energy of adsorption by up to 0.03 eV (2.3%), a wider cell (where the site was the same) by 0.04 eV (2.8%), and more held layers by 0.11 eV (7.6%), where the percentages are of those energies' mean size.", "method": "Plane-wave PAW DFT in our DFT code. rev-vdW-DF2 made the structures and vibrations, from starts that learned potentials proposed, and r²SCAN+rVV10, optB88-vdW and RPBE are single points on those structures. optB88-vdW is close kin to rev-vdW-DF2, so their agreement shows little. RPBE has no dispersion, so it binds large fragments too weakly, to the slab and to each other. A star marks what is adsorbed. Energies are electronic, with no zero-point energy unless they say so. PET-MAD ran with D3 dispersion. The slab is Al84Sc28, with its lowest 56 atoms held, in a cell of 2.03 nm² by 27.5 Å, with a dipole correction. Its k-mesh is 2×2 shifted for structures and 2×2 shifted for energies, which are extrapolated from a Gaussian smearing of 0.2 eV. Each energy had a search for lower electronic states. rev-vdW-DF2's also tested for a magnet, and the other methods have spin only where it found one. In a bond or a structure the slab's atoms are marked (s) and the layer's (l), and z is from the slab's highest atom under the layer alone. Atoms count as bonded within 1.22 times the sum of their covalent radii plus 0.1 Å, and hollows of different stacking aren't told apart. Wavenumbers are with the slab held still, so by the reduced mass the stretch of a bond to one of its atoms is too low, by up to about half where that atom is much the lighter. The layer is held still too, so the stretch of a heavy atom's bond to one of its light atoms can be several times too low. The layer's copies are spectators, and whatever the equation names is added to them. Every structure has that same count, which stay whole on the slab but are arranged anew, and its energy is taken against the layer alone, as its own search arranged it, which needn't be the lowest way. What is added can squeeze the spectators into the rest of a small cell, which can cost more than on a wide face at this coverage. Only a metal atom that is added, bare or in a complex, may bond to spectators, and not if one of its ligands is their like. Any other bond to one counts as another species, and so as another step. Whether such a layer would form, or last at a process's temperature, isn't tested here. Each reactant and product is at its lowest found, in a cell of its own with the whole layer. But ScCp2Cl* was sought by landing the free molecule, so a lower form may lie behind a barrier. A path may pass through such a form, and the values still count from the given one.", "the_layer_alone_in_rev-vdW-DF2": {"copies_by_their_bonds": {"C to 1 Al and 1 Sc; H to 1 Sc": 7}}, "search": "The learned potential PET-MAD began 32 scans, tried tops in 176 further arrangements of the spectators, and refined the lowest. DFT tried 2 of its lowest paths, and a lower one may exist. Moves between sites, of the spectators too, are taken to be faster than the step.", "known_errors": ["Against 15 barriers of small molecules on Ru, Rh, Ir and NiAl, derived from measurements (three are those of functionals that match molecular beams, one of them RPBE), the mean absolute error was 0.41 eV (46% of the mean size) in rev-vdW-DF2, 0.50 (55%) in r²SCAN+rVV10, 0.35 (39%) in optB88-vdW and 0.16 (18%) in RPBE. On average rev-vdW-DF2 put the 7 from the gas 0.56 eV (77%) too low, the 5 splittings on the surface 0.29 eV (31%) too low and the 3 recombinations 0.28 eV (22%) too high. In rev-vdW-DF2, 29 differences between them of over 0.2 eV (0.87 on average) were 58% off, and 86% had the right sign. So rev-vdW-DF2 missed our pass mark (0.2 eV and 25%, with differences under 50% off and 85% right in sign). RPBE met it. Trends between faces are barely tested. No measured case had a halogen, a precursor or a large ligand, or was on Mo or a silicide.", "In all 26 whole reactions that were checked against tabulated enthalpies (of metal halides, carbonyls and RuO₄), all four methods put the way from the gaseous precursor to the film too far uphill, by a mean 1.6 to 1.9 eV a molecule (47% to 57% of the mean size). Their spread doesn't show this error, and how it's shared among the steps is unknown.", "That check is of clean faces. Among spectators only two values were checked, water's binding among O on Ru and CO's barrier to burning among O on Rh (with 0.44 of a layer, against the measured 0.5), and the mean absolute error was 0.18 eV (20% of the mean size) in rev-vdW-DF2, 0.33 (37%) in r²SCAN+rVV10, 0.18 (21%) in optB88-vdW and 0.27 (30%) in RPBE. These are too few for a pass.", "A lower arrangement may exist. A fragment that is no step's reactant has seldom had such a start.", "Of 161 random states and tops on covered faces, a search twice as long from another seed found one lower by over 0.1 eV for 29 (18%), by 1.12 eV at most, and only a higher one for 25. It found one for 1 of the 2 that had none.", "In 14 random cases with no spin in the narrower cells, VASP's r²SCAN+rVV10 gave the saddles' heights over their two ends within 0.008 eV of this program's on average (1.0% of their mean size), and 0.04 eV at worst."], "outcome": "The top is a saddle that was converged on DFT's forces, with a negative curvature along its mode. DFT relaxations from its two sides gave the structures before and after it. Those could stop at 0.05 eV/Å, so either may be a shelf and no true minimum. It's the highest point of a path of several stages, not all of which DFT followed.", "top_above_the_reactants_eV": {"covered": {"rev-vdW-DF2": 2.58, "r²SCAN+rVV10": 2.59, "optB88-vdW": 2.61, "RPBE": 4.44, "range": "1.86 eV, 61% of their mean size (0.03 eV without RPBE)"}, "clean": {"rev-vdW-DF2": 0.22, "r²SCAN+rVV10": 0.26, "optB88-vdW": 0.25, "RPBE": 0.65}}, "top_above_the_free_molecule_eV": {"covered": {"rev-vdW-DF2": 2.06, "r²SCAN+rVV10": 2.01, "optB88-vdW": 1.82, "RPBE": 5.79, "range": "3.97 eV, 136% of their mean size (0.24 eV without RPBE)", "signs": "agree"}, "clean": {"rev-vdW-DF2": -1.17, "r²SCAN+rVV10": -1.15, "optB88-vdW": -1.26, "RPBE": 0.49}}, "rise_of_the_top_from_the_clean_face_eV": {"rev-vdW-DF2": 3.23, "r²SCAN+rVV10": 3.16, "optB88-vdW": 3.08, "RPBE": 5.3, "range": "2.22 eV, 60% of their mean size (0.15 eV without RPBE)", "signs": "agree"}, "rates": {"about": "By transition-state theory, at kT/h over the highest in free energy of the top and the two sides, with no tunnelling, diffusion or count of equivalent paths. Where two fragments meet, a constant is per site, and is to be multiplied by both coverages. The adsorbate's atoms vibrate harmonically on a rigid slab, with imaginary modes and those under 50 cm⁻¹ raised to that, which understates the entropy of what is loosely bound. They leave out the layer's own vibrations and the entropy of its arrangements. The products apart have no energy here, so no rise to them is counted.", "°C": [200, 300, 400], "forward": {"rev-vdW-DF2_zero_point_change_to_the_top_eV": -0.01, "rev-vdW-DF2_prefactor_over_the_top_at_300_°C_per_s": "1.0e+11", "log10_rate_constant_per_s": {"rev-vdW-DF2": [-16.3, -11.5, -8.2], "r²SCAN+rVV10": [-16.5, -11.7, -8.3], "optB88-vdW": [-16.7, -11.8, -8.4], "RPBE": [-36.2, -28.0, -22.2], "range": [19.9, 16.5, 14.0], "range_without_RPBE": [0.4, 0.3, 0.2]}}, "from_the_gas": {"about": "Of an ideal gas that is trapped at every collision, and then either leaves or takes this step, on 15 sites a nm². It assumes a free way to where the path begins, which may be a ready hole in the layer, so the real chance may be orders of magnitude lower.", "collisions_per_site_and_s_at_10_Pa": [5600.0, 5100.0, 4700.0], "log10_chance_per_collision_if_the_way_in_is_free": {"rev-vdW-DF2": [-29.0, -25.0, -22.1], "r²SCAN+rVV10": [-28.5, -24.5, -21.8], "optB88-vdW": [-26.5, -22.9, -20.3], "RPBE": [-68.7, -57.8, -50.0], "range": [42.2, 34.9, 29.7], "range_without_RPBE": [2.5, 2.1, 1.8]}}}, "in_rev-vdW-DF2": {"apart": {"ScCp2Cl*": "it lies clear of the slab; Sc to a spectator's H"}, "along_the_path": {"before": {"eV_against_the_top_on_the_structures_mesh": -0.37, "parting_Sc1–C6_Å": 2.62, "bonded": "Sc to 3 Al and 1 Sc; C to 1 Sc (×5); H to 1 Sc; Cl to 1 Sc"}, "top": {"eV_against_the_top_on_the_structures_mesh": 0.0, "parting_Sc1–C6_Å": 3.31, "bonded": "Sc to 2 Al and 1 Sc; C to 1 Sc (×5); Cl to 1 Sc"}, "after": {"eV_against_the_top_on_the_structures_mesh": -0.52, "parting_Sc1–C6_Å": 4.33, "bonded": "Sc to 3 Al and 1 Sc; C to 1 Sc (×5); Cl to 1 Sc"}}, "at_the_top": {"bonds_to_the_slab_Å": {"Sc1–Al(s)": [2.63, 3.43], "Sc1–Sc(s)": [3.48], "C2–Sc(s)": [2.47], "C4–Sc(s)": [2.56], "C6–Sc(s)": [2.62], "C8–Sc(s)": [2.58], "C10–Sc(s)": [2.48], "Cl22–Sc(s)": [2.66]}, "own_bonds_Å": {"C2–C4": 1.41, "C4–C6": 1.42, "C6–C8": 1.42, "C2–C10": 1.42, "C8–C10": 1.42, "Sc1–C12": 2.49, "Sc1–C14": 2.49, "C12–C14": 1.42, "Sc1–C16": 2.45, "C14–C16": 1.42, "Sc1–C18": 2.41, "C16–C18": 1.42, "Sc1–C20": 2.44, "C12–C20": 1.42, "C18–C20": 1.42, "Sc1–Cl22": 2.45}, "bader_charge_e": -0.49, "bader_charges_e": {"Sc1": 1.51, "C2": -0.16, "C4": -0.15, "C6": -0.17, "C8": -0.16, "C10": -0.16, "C12": -0.15, "C14": -0.15, "C16": -0.14, "C18": -0.18, "C20": -0.2, "Cl22": -0.74}, "work_function_eV": {"the_layer_alone": 3.69, "with_it": 3.6}, "wavenumbers_cm-1": "51i 57 66 85 97 104 119 128 143 144 164 196 255 267 272 278 323 373 578 593 599 607 659 721 737 765 773 786 806 817 828 830 837 839 871 875 997 999 1006 1018 1044 1051 1054 1064 1121 1131 1236 1241 1350 1352 1354 1359 1408 1418 1421 1421 3042 3072 3122 3136 3147 3163 3168 3169 3207 3236", "to_the_nearest_spectators_Å": ["H11–H(l) 1.70", "H3–H(l) 1.76", "H21–H(l) 2.11"], "structure_Å": "Sc1 0.00 0.00 1.99; C2 5.08 -1.31 2.44; H3 5.67 -2.20 2.58; C4 3.66 -1.26 2.36; H5 3.00 -2.11 2.45; C6 3.29 0.11 2.24; H7 2.31 0.56 2.32; C8 4.47 0.89 2.24; H9 4.49 1.98 2.26; C10 5.58 0.01 2.36; H11 6.62 0.30 2.42; C12 0.42 -2.06 3.33; H13 1.17 -2.79 3.04; C14 0.58 -0.96 4.21; H15 1.50 -0.67 4.71; C16 -0.68 -0.31 4.32; H17 -0.88 0.58 4.92; C18 -1.60 -0.99 3.50; H19 -2.64 -0.71 3.34; C20 -0.93 -2.07 2.87; H21 -1.38 -2.82 2.22; Cl22 0.25 2.41 2.38; Sc(s) -0.63 -2.50 -0.34; Al(s) -0.12 0.29 -0.63; Al(s) 2.01 -1.60 -0.28; Sc(s) 4.68 -0.55 0.12; Sc(s) 0.43 3.04 -0.19; H(l) 7.63 1.36 3.27; H(l) 6.49 -3.74 2.32; H(l) -2.06 -4.82 2.16"}}, "notes": ["ScCp2Cl* is bound differently on the clean face (Cl to 1 Sc), so the two faces' values are of unlike states.", "The two faces' tops are bound in unlike ways, so their difference includes a change of path.", "In RPBE the reactant lies above the free molecule at this structure, so barriers and rates from that state mean little there."], "run_times": ["a search for a fragment's layers with the learned potential PET-MAD (268 atoms): 8,080 s on 16 vCPUs (Intel Xeon).", "anneals by molecular dynamics, and relaxations with a learned potential, and not DFT (203 atoms): 149 s on one shared H100.", "relaxations with a learned potential, and not DFT (203 atoms): 2 s on one shared H100.", "rev-vdW-DF2 relaxation of a slab in our DFT code, 4 runs (203 atoms): 196 to 915 s each on 16 vCPUs (AMD EPYC, Intel Xeon).", "rev-vdW-DF2 single point on a slab in our DFT code, with a search for lower electronic states, 4 runs (203 to 225 atoms): 67 to 304 s each on 16 vCPUs (AMD EPYC, Intel Xeon).", "a search for a fragment's poses with the learned potential PET-MAD (134 atoms): 1,449 s on 16 vCPUs (Intel Xeon).", "a search for a step's saddles with the learned potential PET-MAD, 2 runs (134 to 225 atoms): 4,184 to 8,027 s each on 16 vCPUs (AMD EPYC, Intel Xeon).", "a search for a fragment's poses among spectators with the learned potential PET-MAD (225 atoms): 1,124 s on 16 vCPUs (AMD EPYC).", "rev-vdW-DF2 search for a saddle and its ends in our DFT code, with the learned potential PET-MAD choosing the steps (225 atoms): 17,801 s on 16 vCPUs (AMD EPYC).", "r²SCAN+rVV10 single point on a slab in our DFT code, with a search for lower electronic states, 2 runs (203 to 225 atoms): 235 to 284 s each on 16 vCPUs (Intel Xeon).", "optB88-vdW single point on a slab in our DFT code, with a search for lower electronic states, 2 runs (203 to 225 atoms): 96 to 200 s each on 16 vCPUs (Intel Xeon).", "RPBE single point on a slab in our DFT code, with a search for lower electronic states, 2 runs (203 to 225 atoms): 43 to 64 s each on 16 vCPUs (AMD EPYC, Intel Xeon).", "rev-vdW-DF2 force constants of an adsorbate by finite differences in our DFT code, 3 runs (225 atoms): 3,224 to 3,580 s each on 16 vCPUs (Intel Xeon).", "a run of our DFT code that needed more memory (225 atoms): 1,451 s on 16 vCPUs (AMD EPYC).", "rev-vdW-DF2 force constants of an adsorbate by finite differences in our DFT code (225 atoms): 1,929 s on 32 vCPUs (Intel Xeon)."]}